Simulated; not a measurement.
{"film": "amorphous In–Ge oxide (In:Ge = 5:1)", "defect": "one added H", "series": "Added H atoms in amorphous In–Ge oxide (In:Ge = 5:1), from site to site", "method": "Plane-wave PAW DFT in our DFT code, at the one k-point (¼, ¼, ¼) and at the film's own fixed lattice. r²SCAN found the structures, with the middle of a smooth cutoff at 330 eV in the searches and then at 540 eV. HSE06, DD-PBE0 and HISS are single points at those structures, at 510 eV. DD-PBE0 has 1/ε∞ = 0.26 of exact exchange, by the film's calculated ε∞, and HISS is a double range-separated hybrid. An even number of electrons was relaxed without spin, and then tested for a lower magnetic state in r²SCAN, but in the hybrids only at saddles with a narrow gap. \"HSE06, relaxed\" is no single point, but has each structure converged again in HSE06. At each charge DFT relaxed starting structures about the site, and for a full shell that stayed there a learned potential proposed more. The lowest form at the site was taken, which needn't be the lowest in the cell. Where hops were searched, it then settled, step by step, into any lower minimum that it reaches with its electrons kept, either over less than 0.2 eV or, if that minimum is no hop away, by a way no higher than its lowest hop. Values are for the settled form unless they say otherwise. H was searched throughout one sphere, of radius 3.5 Å about an O, so its forms lie at different places. At +1 it's a hydroxyl. At −1 it was searched as H⁻ on metal, and separately as a hydroxyl beside two electrons that metals trap within 4.2 Å of the H, and a level takes the lower of those in each method unless it says otherwise. That second search mostly began by drawing two metals together as the O between them made way, or by making room for a lone pair on any Sn, Sb or Ge. It had no learned potential, hops or settling, so how fast its form arises is unknown, and charge 0 wasn't started from it. A hop moves an O or H by over 1.5 Å to another site, or changes what an H is bonded to. It keeps any trapped electrons at every minimum and saddle on its way, and in r²SCAN has a barrier back of at least 0.15 eV. Its barrier is r²SCAN's highest saddle over the start, with no zero-point energy or correction for images. Where it has several, those within 0.1 eV of that one were tested too, and some lower ones, as where its prefactor is large. Its rate adds the waiting time over any of them that lengthens the wait by a quarter or more in some method. An untested one may still be the slowest. A rate is along that one way, and counts no time in any minimum but the start. A hop's end may fall further. A single hop may be undone, so these aren't the activation energies of diffusion. Climbing-image nudged elastic bands (NEBs) ran towards the likeliest neighbouring minima. A saddle was sought at each hump, and any that converged was relaxed down both sides, until saddles, or NEBs with no hump, joined the two ends, or a few rounds had run. The lowest hops found are given, with each sort of end in turn. Rates are from harmonic transition-state theory with quantum modes and no thermal expansion, times Skodje and Truhlar's tunnelling factor for a parabolic barrier. A prefactor is one saddle's rate divided by exp(−barrier/kT), so it includes the zero-point energy, which the barrier leaves out. Every method's rate has r²SCAN's prefactor, in which any other mode within 15 cm⁻¹ of zero counts as 15. The modes are the whole cell's, at the lower cutoff. Structures and charges are r²SCAN's. A metal counts as bonded to O and to H within 2.65 and 2.45 Å for In and 2.35 and 2.1 Å for Ge. A bond to O is broken or made if it passes that by 0.15 Å on both sides. Coordinates are in Å from the O, the vacant site, the H or the middle of two H.", "film's_making": "The film is modelled by 6 cubic and periodic cells of 155 atoms, with no surface and no hydrogen of their own. They're fully oxidised (In at +3, Ge at +4), so no cation dopes them, and they have no carriers. A learned potential cooled each from a melt, at 30 K/ps from 1,900 to 700 K, at no pressure. Its cations began mixed at random, and cells so small can't show whether they would separate. 1 more of this film's cells was dropped for beginning to crystallise. r²SCAN relaxed the cells to zero pressure, though a cube keeps a shear stress, mostly of 1 to 2 GPa, and aged them: it put a vacancy (neutral, and +2) or a proton at each O, or a hydride beside each metal atom, relaxed, undid that and relaxed again, and kept forms that were over 0.04 eV lower with no O–O or metal–metal bond. A wider search can still find lower ones. A sputtered or ALD film isn't made so, and its structure may differ.", "known_errors": "A random sample of defects was repeated, across some tens of amorphous oxides of In or Sn with various other cations. At the same structures, 55 r²SCAN barriers differed in VASP by 0.04 eV (root mean square; 5% of their mean). Against the RPA at the same structures, 227 barriers differed by 14% of their mean in r²SCAN, 8% in HSE06, 7% in DD-PBE0 and 18% in HISS (root mean squares). On average r²SCAN's were 7% lower, and HISS's 7% higher. The following tests are of the same methods in amorphous In–Ga–Zn oxides, and not in this film. At 34 sites r²SCAN's search was repeated with twice the effort and another seed. Of their 50 lowest barriers, 37 stayed within 0.05 eV. The rest moved by a median of 24%, and three several-fold, mostly as the defect began in another form. At the full cutoff and with opposite finite differences, 12 hops' r²SCAN prefactors moved by 0.08 of a decade (root mean square; 20%), but the harmonic approximation itself wasn't tested. Converged again in cells eight times as large, in r²SCAN at the lower cutoff, 61 barriers moved by 0.10 eV (root mean square; 12% of their mean), and most where the defect rearranges the film widely. Nine more had saddles whose filled level lay over r²SCAN's conduction edge or within 0.3 eV of it, and at least four of those ionised. Even with their electrons kept at the defect, the nine fell by 25% on average (17% in HSE06 at those structures), and two by over 75%. ", "lab_check": "Nothing that this method gives for defects in this film has been checked against measurements. Against six measured amorphous oxides with Sn or Mg, HSE06's gaps were on average 31% too narrow, and HISS's and DD-PBE0's 12 and 15% off (root mean squares). What follows is of the same method in oxides of In, Ga and Zn alone. We found no measurement of single hops in a film, or of H⁻'s, so only H⁺'s long-range diffusion was tested. For H⁺ in crystalline In₂O₃, HSE06's diffusivity at 450 °C was 6 times the measured one, within our bar of 30 times, but its activation energy was 44% (0.21 eV) too high, which misses our bar of 25%. In amorphous InGaZnO₄, HSE06's diffusivity (a geometric mean of eight cells) was off from four measured ones by a factor of 12 (from the logarithms' root mean square), within the bar of 30, being about 12 times too low at 100 °C and 19 times too high at 400. Its activation energy was 54% (0.44 eV) over the slope through those four, which misses the bar of 25%, and the other methods' were 46 to 68% over. The search was widened after the first comparison, in which HSE06 had a factor of 14 and 61%. The four are from one study, by way of a later paper's figure, of films rich in H whose ratio we took to be 1:1:1, and don't lie on one line: deuterium's slope up to 200 °C is 0.89 eV, and H's from 300 °C is 1.29. In crystalline ZnO, where we set no bar as measured slopes disagree, HSE06's diffusivity at 300 °C was about 85 times two measured ones, which traps may lower. Models of films' anneals and transistors' drift that were built on like calculations have missed their tests against measurements.", "cell": {"atoms": "In50 Ge10 O95", "side_Å": 12.62, "film's_density_g/cm³": 6.45}, "site": "cell 1, site 84, an O that was chosen at random, apart from its cell's others", "charges": [{"charge": "+1", "start": {"hydrogen_is": "a hydroxyl", "hydrogen": [{"nearest_O_Å": 1.016, "next_O_Å": 1.54, "between_those_O_Å": 2.54, "nearest_O's_metals": "In at 2.07 Å (6 O), In at 2.20 Å (6 O)", "Bader_charge_e": 0.61}]}, "search": "28 relaxations at neighbouring places, 49 NEBs and 53 saddles", "hops": [{"hop": "the proton moves to another O", "saddles_on_the_way": 3, "H_moves_Å": [3.76], "film's_change": {"furthest_move": "O by 0.62 Å", "move_over_0.5_Å": "1 O", "bonds_broken": "1 In–O and 1 Ge–O", "bonds_made": "2 In–O"}, "saddle": {"its_unstable_mode_moves_most": "H", "hydrogen": [{"nearest_O_Å": 1.201, "next_O_Å": 1.26, "between_those_O_Å": 2.4, "nearest_O's_metals": "In at 2.18 Å (6 O), In at 2.21 Å (6 O), In at 2.24 Å (7 O)", "Bader_charge_e": 0.61}], "atoms_within_3.5_Å_of_the_moving_H_xyz": "H 0.00 0.00 0.00; O 1.05 0.56 -0.17; O -1.23 -0.19 -0.18; In -0.35 1.38 -1.71; O 0.08 -2.07 -1.67; In 1.34 1.61 1.72; O -0.60 2.44 1.28; In -2.48 0.28 1.35; In -1.38 -2.51 -0.24; In 3.07 -0.20 -0.63; O 0.32 -2.98 1.05; O -1.24 -0.16 -3.04; O 2.92 -0.32 1.55; O -2.13 -1.88 1.88; O 1.29 0.88 -3.06", "imaginary_wavenumber_cm⁻¹": 1010}, "end": {"hydrogen_is": "a hydroxyl", "hydrogen": [{"nearest_O_Å": 0.996, "next_O_Å": 1.79, "between_those_O_Å": 2.74, "nearest_O's_metals": "In at 2.20 Å (6 O), In at 2.31 Å (6 O), In at 2.37 Å (6 O)", "Bader_charge_e": 0.62}]}, "end_over_the_start_eV": {"r²SCAN": -0.12, "HSE06": -0.09, "DD-PBE0": -0.1, "HISS": -0.17, "HSE06, relaxed": -0.1}, "barrier_eV": {"r²SCAN": 0.43, "HSE06": 0.43, "DD-PBE0": 0.44, "HISS": 0.42, "HSE06, relaxed": 0.43}, "barrier's_range_across_methods": {"eV": 0.02, "percent_of_their_mean": 5}, "zero-point_change_eV": -0.12, "other_saddles_that_slow_it": [{"over_r²SCAN's_highest_eV": {"r²SCAN": -0.06, "HSE06": -0.07, "DD-PBE0": -0.08, "HISS": -0.08}, "imaginary_wavenumber_cm⁻¹": 376, "zero-point_change_eV": -0.01, "prefactor_THz": {"100 °C": 41.0, "250 °C": 47.0, "400 °C": 54.0}}, {"over_r²SCAN's_highest_eV": {"r²SCAN": -0.18, "HSE06": -0.24, "DD-PBE0": -0.25, "HISS": -0.34}, "imaginary_wavenumber_cm⁻¹": 98, "zero-point_change_eV": 0.01, "prefactor_THz": {"100 °C": 4.4, "250 °C": 5.7, "400 °C": 6.7}}], "rates": {"100 °C": {"prefactor_THz": 3000.0, "log10_of_the_rate_per_second": {"r²SCAN": 8.5, "HSE06": 8.6, "DD-PBE0": 8.7, "HISS": 9.1, "HSE06, relaxed": 8.7}, "range_in_decades": 0.6, "H's_rate_over_D's": 1.4}, "250 °C": {"prefactor_THz": 1000.0, "log10_of_the_rate_per_second": {"r²SCAN": 9.8, "HSE06": 10.0, "DD-PBE0": 10.1, "HISS": 10.4, "HSE06, relaxed": 10.1}, "range_in_decades": 0.5, "H's_rate_over_D's": 1.2}, "400 °C": {"prefactor_THz": 610.0, "log10_of_the_rate_per_second": {"r²SCAN": 10.6, "HSE06": 10.8, "DD-PBE0": 10.8, "HISS": 11.1, "HSE06, relaxed": 10.8}, "range_in_decades": 0.5, "H's_rate_over_D's": 1.2}}, "notes": ["Its rates, and H's over D's (in r²SCAN), count the other saddles given too, while the barrier and the prefactor beside them are those of r²SCAN's highest alone. A height over it is from single points at both saddles, as the search left them, with spin tested only at a narrow gap. Relaxed HSE06 takes HSE06's."]}, {"hop": "the proton moves to another O", "saddles_on_the_way": 2, "H_moves_Å": [3.54], "film's_change": {"furthest_move": "O by 0.61 Å", "move_over_0.5_Å": "1 O", "bonds_broken": "1 In–O and 1 Ge–O", "bonds_made": "2 In–O"}, "saddle": {"its_unstable_mode_moves_most": "H", "hydrogen": [{"nearest_O_Å": 1.211, "next_O_Å": 1.25, "between_those_O_Å": 2.44, "nearest_O's_metals": "Ge at 1.95 Å (5 O), In at 2.15 Å (6 O), In at 2.36 Å (6 O)", "Bader_charge_e": 0.61}], "atoms_within_3.5_Å_of_the_moving_H_xyz": "H 0.00 0.00 0.00; O 0.65 -0.91 -0.47; O -0.87 0.84 0.31; In -0.68 -2.10 0.73; O -0.27 0.78 -2.19; In 0.62 2.31 -0.64; Ge -0.03 -1.01 -2.30; O 2.04 1.56 0.73; In -1.62 1.16 2.20; In -2.39 1.27 -1.46; O -1.11 -2.31 -1.72; O -1.25 -0.98 2.69; O 1.15 -2.19 1.97; O -2.74 -1.68 0.49; In 2.70 -1.94 -1.02", "imaginary_wavenumber_cm⁻¹": 1019}, "end": {"hydrogen_is": "a hydroxyl", "hydrogen": [{"nearest_O_Å": 0.996, "next_O_Å": 1.74, "between_those_O_Å": 2.73, "nearest_O's_metals": "Ge at 2.05 Å (5 O), In at 2.21 Å (6 O), In at 2.24 Å (7 O)", "Bader_charge_e": 0.62}]}, "end_over_the_start_eV": {"r²SCAN": -0.17, "HSE06": -0.17, "DD-PBE0": -0.19, "HISS": -0.3, "HSE06, relaxed": -0.18}, "barrier_eV": {"r²SCAN": 0.49, "HSE06": 0.48, "DD-PBE0": 0.48, "HISS": 0.43, "HSE06, relaxed": 0.47}, "barrier's_range_across_methods": {"eV": 0.06, "percent_of_their_mean": 14}, "zero-point_change_eV": -0.11, "other_saddles_that_slow_it": [{"over_r²SCAN's_highest_eV": {"r²SCAN": -0.12, "HSE06": -0.12, "DD-PBE0": -0.12, "HISS": -0.09}, "imaginary_wavenumber_cm⁻¹": 376, "zero-point_change_eV": -0.01, "prefactor_THz": {"100 °C": 41.0, "250 °C": 47.0, "400 °C": 54.0}}], "rates": {"100 °C": {"prefactor_THz": 470.0, "log10_of_the_rate_per_second": {"r²SCAN": 7.9, "HSE06": 8.1, "DD-PBE0": 8.1, "HISS": 8.7, "HSE06, relaxed": 8.2}, "range_in_decades": 0.8, "H's_rate_over_D's": 3.6}, "250 °C": {"prefactor_THz": 150.0, "log10_of_the_rate_per_second": {"r²SCAN": 9.4, "HSE06": 9.5, "DD-PBE0": 9.5, "HISS": 9.9, "HSE06, relaxed": 9.6}, "range_in_decades": 0.6, "H's_rate_over_D's": 2.4}, "400 °C": {"prefactor_THz": 92.0, "log10_of_the_rate_per_second": {"r²SCAN": 10.2, "HSE06": 10.3, "DD-PBE0": 10.3, "HISS": 10.6, "HSE06, relaxed": 10.3}, "range_in_decades": 0.4, "H's_rate_over_D's": 2.0}}, "notes": ["Its rates, and H's over D's (in r²SCAN), count the other saddle given too, while the barrier and the prefactor beside them are those of r²SCAN's highest alone. A height over it is from single points at both saddles, as the search left them, with spin tested only at a narrow gap. Relaxed HSE06 takes HSE06's."]}, {"hop": "the proton moves to another O", "saddles_on_the_way": 3, "at_the_highest": "a rearrangement on the way", "H_moves_Å": [3.18], "film's_change": {"furthest_move": "In by 1.00 Å", "move_over_0.5_Å": "7 In and 3 O", "bonds_broken": "13 In–O", "bonds_made": "10 In–O"}, "saddle": {"its_unstable_mode_moves_most": "O", "hydrogen": [{"nearest_O_Å": 0.98, "next_O_Å": 1.71, "between_those_O_Å": 2.58, "nearest_O's_metals": "In at 2.16 Å (6 O), In at 2.18 Å (5 O)", "Bader_charge_e": 0.61}], "moving_O's_metals": "In at 2.16 Å (6 O), In at 2.18 Å (5 O)", "atoms_within_3.5_Å_of_the_moving_O_xyz": "O 0.00 0.00 0.00; H 0.12 -0.48 0.85; In -1.59 -1.10 -0.97; In 0.00 1.86 -1.15; O 0.79 -1.84 1.63; O -2.04 1.24 -1.28; In 2.41 -1.20 0.42; O 1.38 -1.97 -1.32; O -2.58 -0.55 0.91; O -0.35 2.66 0.86; O 1.73 1.15 -2.00; In -1.95 1.53 1.56; O -0.60 -0.84 -2.84; O -1.08 0.61 3.22; In 1.75 -0.70 -2.94", "imaginary_wavenumber_cm⁻¹": 129}, "end": {"hydrogen_is": "a hydroxyl", "hydrogen": [{"nearest_O_Å": 0.968, "next_O_Å": 2.37, "between_those_O_Å": 2.62, "nearest_O's_metals": "In at 2.18 Å (5 O), In at 2.29 Å (6 O), In at 2.39 Å (6 O)", "Bader_charge_e": 0.58}]}, "end_over_the_start_eV": {"r²SCAN": 0.23, "HSE06": 0.06, "DD-PBE0": 0.05, "HISS": -0.17, "HSE06, relaxed": 0.05}, "barrier_eV": {"r²SCAN": 0.52, "HSE06": 0.33, "DD-PBE0": 0.32, "HISS": 0.1, "HSE06, relaxed": 0.31}, "barrier's_range_across_methods": {"eV": 0.42, "percent_of_their_mean": 134}, "zero-point_change_eV": 0.04, "other_saddles_that_slow_it": [{"over_r²SCAN's_highest_eV": {"r²SCAN": -0.01, "HSE06": -0.06, "DD-PBE0": -0.06, "HISS": -0.09}, "imaginary_wavenumber_cm⁻¹": 64, "zero-point_change_eV": 0.05, "prefactor_THz": {"100 °C": 1.0, "250 °C": 1.2, "400 °C": 1.3}}, {"over_r²SCAN's_highest_eV": {"r²SCAN": -0.16, "HSE06": 0.01, "DD-PBE0": 0.02, "HISS": 0.22}, "imaginary_wavenumber_cm⁻¹": 92, "zero-point_change_eV": -0.01, "prefactor_THz": {"100 °C": 15.0, "250 °C": 16.0, "400 °C": 18.0}}], "rates": {"100 °C": {"prefactor_THz": 2.4, "log10_of_the_rate_per_second": {"r²SCAN": 4.9, "HSE06": 7.8, "DD-PBE0": 7.9, "HISS": 8.9, "HSE06, relaxed": 7.9}, "range_in_decades": 4.0, "H's_rate_over_D's": 1.2}, "250 °C": {"prefactor_THz": 3.3, "log10_of_the_rate_per_second": {"r²SCAN": 7.0, "HSE06": 9.1, "DD-PBE0": 9.2, "HISS": 10.1, "HSE06, relaxed": 9.2}, "range_in_decades": 3.1, "H's_rate_over_D's": 1.1}, "400 °C": {"prefactor_THz": 3.9, "log10_of_the_rate_per_second": {"r²SCAN": 8.1, "HSE06": 9.8, "DD-PBE0": 9.9, "HISS": 10.8, "HSE06, relaxed": 9.9}, "range_in_decades": 2.7, "H's_rate_over_D's": 1.1}}, "notes": ["Its rates, and H's over D's (in r²SCAN), count the other saddles given too, while the barrier and the prefactor beside them are those of r²SCAN's highest alone. A height over it is from single points at both saddles, as the search left them, with spin tested only at a narrow gap. Relaxed HSE06 takes HSE06's."]}], "notes": ["It also shifts to and from a neighbouring place, over less than 0.2 eV and with too low a barrier back to count as a hop."]}, {"charge": "−1", "start": {"hydrogen_is": "H on metal", "hydrogen": [{"nearest_O_Å": 2.402, "its_metals": "In at 1.77 Å (5 O)", "Bader_charge_e": -0.42}]}, "search": "22 relaxations at neighbouring places, 14 NEBs and 20 saddles", "ionising": "It can give electrons to the conduction band, as it becomes a hydroxyl. In r²SCAN the lowest such way found has its top 0.42 eV over the start. That is only an upper bound, and has no rate, since the band lies well over its true edge at this k-point. That way is lower than any hop that was found at this charge, so in r²SCAN it would probably ionise first.", "hops": [{"hop": "H moves among the metals", "saddles_on_the_way": 1, "H_moves_Å": [2.77], "film's_change": {"furthest_move": "O by 1.40 Å", "move_over_0.5_Å": "3 O", "bonds_broken": "3 In–O and 1 Ge–O", "bonds_made": "2 In–O"}, "saddle": {"its_unstable_mode_moves_most": "H", "hydrogen": [{"nearest_O_Å": 2.306, "its_metals": "In at 1.72 Å (4 O)", "Bader_charge_e": -0.34}], "atoms_within_3.5_Å_of_the_moving_H_xyz": "H 0.00 0.00 0.00; In -0.48 1.61 0.37; O 1.83 -1.36 -0.35; O -0.60 -1.81 1.54; O -1.21 -1.36 -1.74; In -2.07 -1.46 0.15; In 1.37 -1.30 1.71; O -2.10 1.55 -1.01; O 0.79 1.60 2.20; In 1.05 -1.56 -2.27; O 0.45 2.86 -1.10; O 1.12 0.36 -3.14; In -1.93 0.44 -2.80", "imaginary_wavenumber_cm⁻¹": 124}, "end": {"hydrogen_is": "H on metal", "hydrogen": [{"nearest_O_Å": 2.492, "its_metals": "In at 1.80 Å (4 O), In at 1.92 Å (5 O)", "Bader_charge_e": -0.43}]}, "end_over_the_start_eV": {"r²SCAN": 0.26, "HSE06": 0.42, "DD-PBE0": 0.42, "HISS": 0.52, "HSE06, relaxed": 0.42}, "barrier_eV": {"r²SCAN": 0.51, "HSE06": 0.58, "DD-PBE0": 0.58, "HISS": 0.62, "HSE06, relaxed": 0.59}, "barrier's_range_across_methods": {"eV": 0.11, "percent_of_their_mean": 19}, "zero-point_change_eV": -0.04, "rates": {"100 °C": {"prefactor_THz": 24.0, "log10_of_the_rate_per_second": {"r²SCAN": 6.5, "HSE06": 5.5, "DD-PBE0": 5.5, "HISS": 5.0, "HSE06, relaxed": 5.5}, "range_in_decades": 1.4, "H's_rate_over_D's": 1.1}, "250 °C": {"prefactor_THz": 23.0, "log10_of_the_rate_per_second": {"r²SCAN": 8.4, "HSE06": 7.7, "DD-PBE0": 7.7, "HISS": 7.4, "HSE06, relaxed": 7.7}, "range_in_decades": 1.0, "H's_rate_over_D's": 1.1}, "400 °C": {"prefactor_THz": 22.0, "log10_of_the_rate_per_second": {"r²SCAN": 9.5, "HSE06": 9.0, "DD-PBE0": 9.0, "HISS": 8.7, "HSE06, relaxed": 9.0}, "range_in_decades": 0.8, "H's_rate_over_D's": 1.1}}}, {"hop": "H moves among the metals", "saddles_on_the_way": 1, "H_moves_Å": [1.71], "film's_change": {"furthest_move": "O by 1.20 Å", "move_over_0.5_Å": "1 O", "bonds_broken": "3 In–O and 1 Ge–O", "bonds_made": "3 In–O"}, "saddle": {"its_unstable_mode_moves_most": "O", "hydrogen": [{"nearest_O_Å": 2.408, "its_metals": "In at 1.97 Å (5 O), In at 2.07 Å (5 O)", "Bader_charge_e": -0.44}], "moving_O's_metals": "In at 2.11 Å (5 O), In at 2.13 Å (6 O), In at 2.47 Å (6 O), In at 2.59 Å (6 O)", "atoms_within_3.5_Å_of_the_moving_O_xyz": "O 0.00 0.00 0.00; In 1.27 0.61 -1.58; In 0.45 -1.64 1.28; In -2.34 0.30 0.71; In -1.15 -1.42 -1.83; H 0.47 0.65 2.50; In 1.42 2.00 1.41; O -1.77 2.22 0.16; O 0.78 -1.17 -2.53; O -0.61 -2.82 -0.34; O -1.72 -1.55 1.79; O 1.64 2.60 -0.76; O -2.86 -1.17 -0.71; O 2.72 -1.38 0.95; O -2.16 0.68 -2.55", "imaginary_wavenumber_cm⁻¹": 149}, "end": {"hydrogen_is": "H on metal", "hydrogen": [{"nearest_O_Å": 2.337, "its_metals": "In at 1.74 Å (5 O), In at 2.20 Å (6 O)", "Bader_charge_e": -0.38}]}, "end_over_the_start_eV": {"r²SCAN": 0.42, "HSE06": 0.47, "DD-PBE0": 0.47, "HISS": 0.45, "HSE06, relaxed": 0.48}, "barrier_eV": {"r²SCAN": 0.58, "HSE06": 0.68, "DD-PBE0": 0.68, "HISS": 0.75, "HSE06, relaxed": 0.69}, "barrier's_range_across_methods": {"eV": 0.17, "percent_of_their_mean": 26}, "zero-point_change_eV": -0.05, "rates": {"100 °C": {"prefactor_THz": 19.0, "log10_of_the_rate_per_second": {"r²SCAN": 5.5, "HSE06": 4.1, "DD-PBE0": 4.1, "HISS": 3.1, "HSE06, relaxed": 3.9}, "range_in_decades": 2.3, "H's_rate_over_D's": 1.3}, "250 °C": {"prefactor_THz": 14.0, "log10_of_the_rate_per_second": {"r²SCAN": 7.6, "HSE06": 6.6, "DD-PBE0": 6.6, "HISS": 5.9, "HSE06, relaxed": 6.5}, "range_in_decades": 1.7, "H's_rate_over_D's": 1.2}, "400 °C": {"prefactor_THz": 12.0, "log10_of_the_rate_per_second": {"r²SCAN": 8.8, "HSE06": 8.0, "DD-PBE0": 8.0, "HISS": 7.5, "HSE06, relaxed": 7.9}, "range_in_decades": 1.3, "H's_rate_over_D's": 1.1}}}]}], "note_on_the_runs": "A run of rough relaxations has up to four, with the time of all and the steps of the longest.", "run_times": ["rough r²SCAN relaxations of a search, in our DFT code, 14 runs (156 atoms): 150 to 1,680 s each on 4 vCPUs (AMD EPYC, Intel Xeon).", "rough r²SCAN bands, with their saddles and descents, in our DFT code, 63 runs (156 atoms): 167 to 5,226 s each on 4 vCPUs (AMD EPYC, Intel Xeon).", "r²SCAN saddle search and single point, in our DFT code, 6 runs (156 atoms): 159 to 255 s each on 8 vCPUs (AMD EPYC).", "single points in HSE06, DD-PBE0, HISS, with the search for lower states, in our DFT code, 2 runs (156 atoms): 38 to 39 s each on one H100.", "HSE06 saddle search and single point, in our DFT code (156 atoms): 29 s on one H100.", "r²SCAN relaxation and single point, in our DFT code, 5 runs (156 atoms): 141 to 471 s each on 8 vCPUs (AMD EPYC, Intel Xeon).", "single points in HSE06, DD-PBE0, HISS, with the search for lower states, in our DFT code, 8 runs (156 atoms): 573 to 2,454 s each on 16 vCPUs (AMD EPYC, Intel Xeon).", "HSE06 relaxation and single point, in our DFT code, 3 runs (156 atoms): 342 to 414 s each on 16 vCPUs (AMD EPYC).", "the whole cell's rough r²SCAN force constants, by finite differences, in our DFT code, 11 runs (156 atoms): 160 to 231 s each on one H100.", "HSE06 saddle search and single point, in our DFT code, 4 runs (156 atoms): 656 to 2,548 s each on 16 vCPUs (AMD EPYC, Intel Xeon).", "HSE06 relaxation and single point, in our DFT code, 2 runs (156 atoms): 25 to 28 s each on one H100.", "single points in r²SCAN, HSE06, DD-PBE0, HISS, with the search for lower states, in our DFT code, 7 runs (156 atoms): 41 to 66 s each on one H100."]}